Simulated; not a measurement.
{"formula": "Fr3NpF6", "space_group": "C2/m", "property": "magnetic ground state among collinear orders", "method": {"name": "r²SCAN", "program": "dft", "known_error": "On compounds of Ce, Yb and the actinides in our tests, it told rightly whether a magnet has a net moment or is an antiferromagnet in 29 of 41, and gave moments to 30 of 43 that have no magnetic order."}, "notes": ["The moments are spins alone, and a site's is that within a sphere whose radius is about 0.4 of its atom's shortest bond.", "The values with spin–orbit coupling rest on a further run, with no atom moved and the spins started along c. All the others leave it out. A small change in an actinide's spin doesn't show that the coupling matters little.", "Rough estimates, from structures that learned potentials relaxed, put some other structures of this formula higher, and DFT didn't calculate them.", "Nearly all the compounds of Fr from which the hull is built are copies of like elements' compounds, so a missing competing phase is likelier than usual.", "A partly filled 5f shell has several states in r²SCAN, and a calculation can end in one that is up to 0.1 eV per atom above the lowest, with another gap and another ranking of the magnetic orders.", "The moments on neptunium are the spins alone, without the orbital moment, which opposes the spin and is usually as large or larger. The real moments on neptunium, and their order, may be quite different, or they may vanish.", "r²SCAN puts the filled 5f levels of neptunium too high and the empty ones too low, so the real gap may be much wider than r²SCAN's, as it was by 1.5 to 2 eV in our tests of three dioxides.", "The ground state's two gaps alone don't show whether spin–orbit coupling has inverted the bands.", "With spin–orbit coupling a gap in r²SCAN is usually too narrow, unless the bands are inverted, so it needn't be nearer the real one than the gap without."], "caution": "Some of these results are doubtful; see the notes after them.", "values": {"magnetic_order": "ferromagnetic", "kind_of_order_is_decided_in_this_method": false, "net_moment_μB_per_formula_unit": 4.0, "magnetisation_T": 0.18, "site_moments_μB": {"Np": 3.43}, "with_spin_orbit": {"sizes_of_spin_moments_μB": {"Np": 3.31}, "net_spin_moment_μB_per_formula_unit": 3.88}, "without_it_on_the_same_k_points": {"sizes_of_spin_moments_μB": {"Np": 3.43}, "net_spin_moment_μB_per_formula_unit": 4.0}, "list_of_orders": [{"order": "spins opposed in none of the Np–Np pairs at 7.09 Å, none at 7.12 Å and all at 7.33 Å", "energy_meV_per_magnetic_atom": 0.0}, {"order": "parallel spins", "energy_meV_per_magnetic_atom": 0}, {"order": "spins opposed in none of the Np–Np pairs at 7.09 Å, all at 7.12 Å and 1/3 at 7.33 Å", "energy_meV_per_magnetic_atom": 0.1}, {"order": "spins opposed in all of the Np–Np pairs at 7.09 Å, half at 7.12 Å and 2/3 at 7.33 Å", "energy_meV_per_magnetic_atom": 0.2}]}, "structure": {"cell": {"a": 12.357, "b": 7.093, "c": 7.328, "beta": 124.05}, "sites": [["Fr", "2a", 0, 0, 0], ["Fr", "4i", 0.2468, 0, 0.7291], ["Np", "2d", 0, 0.5, 0.5], ["F", "4i", 0.2901, 0, 0.1844], ["F", "8j", 0.0685, 0.2759, 0.356]], "relaxed_in": "r²SCAN", "starting_structure": "a guess, made by putting other elements into another crystal's structure, with its cell estimated from like compounds, by learned potentials and a fit to DFT's volumes"}, "ground_state": {"method": "r²SCAN", "program": "dft", "energy_above_hull_meV_per_atom": 9}, "notes_on_the_results": {"notes": ["By their coarse meshes of k-points, the list's energies can be several meV off.", "The magnetic order is undecided, since the lowest states are too close to rank with confidence. One of them has opposed spins and no net moment, and the values are for another. The spins lie 7.1 Å or more apart and hardly couple, so they would be paramagnetic at all but the lowest temperatures.", "This is the lowest state found from six collinear starts. The list's distances and energies, per Np, are from rougher runs with fewer k-points, on the structure relaxed from parallel spins. With the full k-points, and relaxed only where that promised a gain, the best other state lies within 0.1 meV per Np of it. The list leaves out further states, from +0.3 up."]}}